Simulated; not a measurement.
{"material": "amorphous Si₉₃La₇ oxide", "family": "silicate glasses and oxynitrides", "design": {"base": "Si", "second": "La", "second_percent": 7, "third": null, "third_percent": 0, "fourth": null, "fourth_percent": 0, "nitrogen": 0}, "nominal_atomic_percent": {"La": 2.36, "O": 66.27, "Si": 31.37}, "method": "One cell of this glass, which learned potentials quenched from the melt and DFT then relaxed. One cell's values scatter about the glass's. Springs kept the hot anions from pairing. So fast a quench leaves more disorder than a real glass has, and the composition may really crystallise or unmix. VASP then calculated the cells in r²SCAN+rVV10 at one k-point, without spin. A learned potential proposes how the ions follow a strain or a field, and directions in which it slides are pinned. That can leave one cell's modulus a fifth too high. The moduli are Voigt's averages, an upper bound. Neighbours are counted within 1.32 times the cation's usual distance to its three nearest anions, and their means are over the cations. The mean bond length averages each kind of bond's median. The formation energy is from the elements' crystals and molecules, with no correction. The electrons' responses are plain r²SCAN's. The spectrum is of independent electrons on a finer mesh, with the empty bands raised by HSE06's shift. Tauc's line is fitted where α is 30,000 to 200,000 per cm, and no gap is given where it ends well below the cells' lowest transitions. The index is at 633 nm, from ε∞ in a finite field, with that spectrum's dispersion.", "check_against_measurements": {"summary": "Against measurements on dense films and bulk glasses of oxides and oxynitrides, this method's mean error, and its root-mean-square error in a change, were: density 1% low and 5% (45 cases); Young's modulus 18% low and 21% (29 cases); index 1% high and 3% (34 cases); dielectric constant κ 3% low and 37% (76 cases); Tauc gap 13% low and 23% (31 cases, and 1 with no value). Over amorphous materials of all sorts, they were 1% high and 2% for 50 bond lengths, and 1% high and 13% for 53 coordination numbers. No formation energy or thermal conductivity was compared.", "properties": {"density": {"bar": "met", "least_change_taken_as_resolved": "12%"}, "Young's modulus": {"bar": "missed, with an error in a change of 21% (23% among films), against a bar of 11% and 64% for predicting no change", "least_change_taken_as_resolved": "26%"}, "refractive index": {"bar": "missed, with an error in a change of 4.1% among films, against a bar of 3.5% and 19% for predicting no change", "least_change_taken_as_resolved": "7%"}, "dielectric constant κ": {"bar": "missed, with an error in a change of 37% (45% among films), against a bar of 15% and 90% for predicting no change", "least_change_taken_as_resolved": "57%"}, "Tauc gap": {"bar": "missed, with an error in a change of 23%, against a bar of 9% and 39% for predicting no change", "least_change_taken_as_resolved": "26%"}, "mean bond length": {"bar": "missed, with an error in a change of 2.7% among films, against a bar of 2% and 22% for predicting no change", "least_change_taken_as_resolved": "4%"}, "mean coordination number": {"bar": "missed, with an error in a change of 13% (15% among films), against a bar of 10% and 69% for predicting no change", "least_change_taken_as_resolved": "17%"}}}, "atoms_in_the_cell": {"La": 2, "O": 67, "Si": 32}, "density_g_per_cm3": 2.464, "youngs_modulus_gpa": 73.429, "mean_coordination": 4.0, "mean_bond_length_angstrom": 1.658, "formation_energy_ev_per_atom": -3.006, "bulk_modulus_gpa": 52.634, "shear_modulus_gpa": 28.966, "failures": [], "structure_from_the_learned_potential": {"cubic_cell_side_angstrom": 11.485, "positions_angstrom": {"La": [[8.145, 4.657, 2.212], [1.209, 10.815, 9.709]], "O": [[1.557, 1.151, 2.581], [2.455, 4.926, 7.126], [3.27, 7.981, 1.769], [0.754, 3.639, 2.749], [1.937, 3.515, 0.399], [10.058, 9.031, 0.606], [5.466, 9.313, 6.733], [10.904, 2.22, 6.744], [10.671, 6.99, 10.658], [8.133, 6.464, 6.792], [2.061, 8.221, 8.505], [4.186, 7.883, 10.022], [0.961, 6.966, 6.439], [0.003, 4.728, 7.872], [9.26, 5.517, 9.141], [6.695, 2.661, 6.332], [10.453, 11.17, 6.168], [2.122, 10.451, 3.973], [10.742, 1.942, 1.48], [5.269, 3.244, 4.138], [5.291, 6.814, 7.816], [5.922, 4.844, 2.115], [11.327, 4.498, 10.589], [6.52, 0.165, 2.18], [6.931, 4.759, 8.34], [3.448, 7.762, 6.208], [8.296, 7.134, 4.194], [5.985, 11.043, 4.768], [1.797, 7.885, 11.143], [1.526, 9.572, 6.398], [0.61, 8.057, 1.998], [4.739, 9.812, 2.898], [7.257, 4.855, 4.848], [7.516, 1.703, 8.75], [3.354, 4.092, 2.577], [8.41, 10.016, 7.869], [6.166, 9.524, 9.447], [2.427, 5.894, 9.617], [5.977, 7.195, 5.342], [5.16, 4.708, 6.344], [7.727, 2.513, 2.123], [1.304, 0.643, 5.859], [0.384, 1.952, 10.454], [7.307, 9.38, 3.156], [10.99, 1.642, 4.174], [8.589, 8.51, 9.99], [11.202, 11.294, 11.343], [9.123, 4.087, 6.944], [3.508, 10.404, 9.704], [4.909, 9.613, 0.318], [9.303, 1.772, 10.785], [0.08, 10.541, 2.353], [8.173, 0.613, 6.355], [3.65, 11.076, 6.031], [5.098, 2.325, 1.703], [2.043, 3.384, 9.283], [5.764, 0.382, 7.279], [4.423, 4.451, 8.821], [8.611, 9.526, 5.388], [2.628, 10.494, 1.407], [1.73, 5.835, 1.497], [9.909, 8.802, 3.196], [6.741, 1.509, 11.335], [0.094, 4.546, 5.545], [8.102, 11.064, 10.223], [11.103, 9.326, 9.553], [9.062, 5.175, 0.289]], "Si": [[7.401, 6.422, 5.338], [2.835, 4.638, 8.694], [5.466, 5.198, 7.857], [1.602, 11.023, 2.549], [10.885, 9.125, 1.966], [10.046, 5.51, 10.573], [7.773, 9.749, 9.359], [6.559, 1.632, 1.473], [0.239, 2.09, 2.766], [2.019, 8.117, 6.885], [4.921, 3.687, 2.579], [3.909, 9.463, 1.57], [10.139, 8.514, 10.538], [6.08, 3.797, 5.385], [2.651, 7.466, 9.828], [1.852, 7.406, 1.23], [8.919, 10.671, 6.482], [8.531, 8.754, 3.978], [0.957, 5.377, 6.689], [7.045, 1.374, 7.229], [1.955, 4.274, 1.827], [10.712, 1.301, 11.454], [8.393, 5.236, 7.855], [7.893, 1.17, 10.262], [11.228, 1.037, 5.682], [2.163, 10.798, 5.535], [4.705, 9.447, 10.183], [6.152, 10.512, 3.237], [5.038, 7.777, 6.531], [1.027, 3.428, 10.554], [10.69, 3.806, 6.761], [5.223, 10.818, 6.181]]}}, "structure_relaxed_by_dft": {"cubic_cell_side_angstrom": 11.486, "positions_angstrom": {"La": [[8.087, 4.783, 2.211], [1.302, 10.789, 9.943]], "O": [[1.53, 1.146, 2.541], [2.424, 4.97, 7.139], [3.294, 7.995, 1.795], [0.757, 3.651, 2.746], [1.937, 3.51, 0.387], [10.116, 8.973, 0.572], [5.442, 9.3, 6.761], [10.913, 2.223, 6.745], [10.759, 6.983, 10.543], [8.108, 6.452, 6.806], [2.082, 8.222, 8.51], [4.208, 7.853, 10.033], [0.91, 7.001, 6.461], [11.462, 4.745, 7.884], [9.217, 5.48, 9.171], [6.696, 2.647, 6.322], [10.462, 11.171, 6.13], [2.148, 10.46, 3.954], [10.713, 1.975, 1.491], [5.263, 3.216, 4.132], [5.261, 6.793, 7.818], [5.868, 4.882, 2.144], [11.296, 4.456, 10.592], [6.585, 0.231, 2.243], [6.902, 4.736, 8.337], [3.42, 7.752, 6.208], [8.263, 7.126, 4.202], [6.014, 11.02, 4.795], [1.829, 7.932, 11.156], [1.531, 9.59, 6.38], [0.631, 8.04, 2.016], [4.725, 9.912, 2.876], [7.231, 4.852, 4.853], [7.518, 1.711, 8.752], [3.338, 4.06, 2.585], [8.428, 9.982, 7.836], [6.217, 9.464, 9.453], [2.411, 5.893, 9.647], [5.95, 7.187, 5.349], [5.135, 4.683, 6.344], [7.727, 2.616, 2.056], [1.316, 0.665, 5.821], [0.387, 1.915, 10.486], [7.277, 9.37, 3.135], [10.986, 1.66, 4.168], [8.646, 8.487, 9.962], [11.176, 11.291, 11.452], [9.102, 4.075, 6.947], [3.587, 10.382, 9.677], [4.922, 9.603, 0.316], [9.302, 1.769, 10.772], [0.064, 10.505, 2.4], [8.189, 0.609, 6.365], [3.661, 11.091, 6.014], [5.11, 2.34, 1.68], [1.997, 3.383, 9.265], [5.778, 0.368, 7.296], [4.387, 4.432, 8.823], [8.615, 9.531, 5.35], [2.588, 10.477, 1.364], [1.768, 5.837, 1.474], [9.868, 8.742, 3.145], [6.745, 1.452, 11.335], [0.064, 4.567, 5.548], [8.138, 11.049, 10.181], [11.148, 9.378, 9.544], [9.12, 5.295, 0.334]], "Si": [[7.373, 6.416, 5.353], [2.8, 4.643, 8.701], [5.434, 5.176, 7.862], [1.584, 11.016, 2.543], [10.89, 9.091, 1.961], [10.069, 5.527, 10.563], [7.816, 9.719, 9.335], [6.582, 1.666, 1.464], [0.228, 2.106, 2.76], [1.997, 8.137, 6.891], [4.909, 3.681, 2.582], [3.914, 9.482, 1.562], [10.2, 8.504, 10.489], [6.062, 3.779, 5.383], [2.662, 7.466, 9.833], [1.882, 7.413, 1.24], [8.934, 10.662, 6.458], [8.506, 8.742, 3.954], [0.921, 5.408, 6.695], [7.053, 1.37, 7.232], [1.958, 4.273, 1.814], [10.687, 1.304, 11.482], [8.37, 5.217, 7.87], [7.897, 1.15, 10.25], [11.235, 1.048, 5.671], [2.172, 10.813, 5.521], [4.755, 9.409, 10.177], [6.162, 10.547, 3.246], [5.008, 7.766, 6.541], [1.009, 3.404, 10.554], [10.675, 3.811, 6.769], [5.228, 10.806, 6.198]]}}, "run_times": ["melt and quench on the learned potential PET-MAD-S 1.6, 6 runs (98 to 101 atoms): 2,945 to 5,083 s each on 4 vCPUs (AMD EPYC, Intel Xeon).", "r²SCAN+rVV10 relaxation in VASP, 6 runs (98 to 101 atoms): 247 to 1,398 s each on 16 vCPUs (AMD EPYC, Intel Xeon).", "r²SCAN response to a field in VASP, 4 runs (98 to 101 atoms): 908 to 2,475 s each on 16 vCPUs (AMD EPYC, Intel Xeon).", "r²SCAN+rVV10 force constants in VASP, 4 runs (98 to 101 atoms): 487 to 1,008 s each on 16 vCPUs (AMD EPYC, Intel Xeon).", "r²SCAN+rVV10 elastic constants in VASP, 6 runs (98 to 101 atoms): 761 to 1,319 s each on 16 vCPUs (AMD EPYC, Intel Xeon).", "HSE06 levels in VASP, 4 runs (98 to 101 atoms): 157 to 538 s each on 16 vCPUs (AMD EPYC, Intel Xeon).", "r²SCAN optical spectrum in VASP, 4 runs (98 to 101 atoms): 435 to 1,452 s each on 16 vCPUs (AMD EPYC, Intel Xeon)."]}